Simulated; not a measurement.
{"formula": "Co2HfGe", "space_group": "Cmcm", "property": "relaxed structure and formation energy", "method": {"name": "r²SCAN", "program": "dft", "known_error": "On alloys and other crystals with few anions or none in our tests, it missed measured formation enthalpies by 0.05 eV per atom and volumes by 1.5% on average. Its competing phases and elements may have used any of our builds. Put on one zero, their energies agreed within 0.13 meV per atom in nine of ten, but about one magnetic run in fifty ended in another state."}, "notes": ["A learned potential took the relaxation's first steps, and DFT finished it. No distortion of lower symmetry was looked for, except any that an order of spins or orbitals brings, so the crystal may be unstable against one.", "The values with spin–orbit coupling rest on a further run, with no atom moved and the spins started along c. All the others leave it out.", "The hull is built from a list of measured and predicted phases of these elements, in the same method. Most of those were relaxed by a learned potential and then loosely by DFT, which in a few left the potential's cell as it was.", "In our tests the cohesive energies of 22 transition metals missed by 0.4 eV per atom on average, and a compound carries its elements' errors in proportion.", "The formation energy is relative to ferromagnetic fcc Co (lower in r²SCAN than its usual form), hcp Hf and diamond Ge.", "r²SCAN puts the magnetic metals Cr, Fe and Co too low in energy beside many of their compounds, so one that has been made can seem unstable, most of all where that element is among its competing phases. In our tests, the formation energies of CoSb, Co₂P, Zr₂Co, HfCo₂, FeGe, FeSi and Cr₃Si lay about 0.1 to 0.2 eV per atom above measured ones, but those of Pt's alloys with Cr or Fe (CrPt₃, FePt, FePt₃ and Fe₃Pt) lay about as far below.", "r²SCAN can choose the wrong magnetic order, or give one to a crystal that really has none."], "caution": "Some of these results are doubtful; see the notes after them.", "values": {"formation_energy_eV_per_atom": -0.423, "energy_above_hull_meV_per_atom": 49, "cohesive_energy_eV_per_atom": 5.35, "band_gap_eV": 0.21, "gap_is_direct": false, "least_direct_gap_eV": 0.47, "density_g_per_cm3": 10.8, "volume_Å3_per_atom": 14.18, "magnetic_order": "antiferromagnetic", "kind_of_order_is_decided_in_this_method": true, "net_moment_μB_per_formula_unit": 0.0, "formation_energy_with_spin_orbit_eV_per_atom": -0.425, "band_gap_with_spin_orbit_eV": 0.2, "dimensions_of_bonding": 3, "is_polar": false, "nearest_neighbours_Å": {"Co–Ge": 2.4, "Co–Hf": 2.73}, "neighbours": {"Co": "3 Ge (2 at 2.40 and 1 at 2.41 Å), 4 Hf (2 at 2.73 and 2 at 2.80 Å) and 4 Co (1 at 2.80, 1 at 2.82 and 2 at 2.94 Å)", "Hf": "8 Co (4 at 2.73 and 4 at 2.80 Å), 3 Ge (1 at 2.80 and 2 at 2.82 Å) and 4 Hf (2 at 3.21 and 2 at 3.51 Å)", "Ge": "6 Co (4 at 2.40 and 2 at 2.41 Å) and 3 Hf (1 at 2.80 and 2 at 2.82 Å)"}, "shortest_distances_of_other_pairs_Å": {"Ge–Ge": 3.21}, "lowest_mixture_of_other_formulas": [{"formula": "HfCoGe", "space_group": "Pnma", "share_of_atoms": 0.75, "formation_energy_eV_per_atom": -0.63, "structure_is_from": "the Materials Project"}, {"formula": "Co", "share_of_atoms": 0.25}], "energy_above_that_mixture_meV_per_atom": 49}, "structure": {"cell": {"a": 3.213, "b": 10.235, "c": 6.902}, "sites": [["Co", "8f", 0, 0.1339, 0.0469], ["Hf", "4c", 0, 0.4679, 0.25], ["Ge", "4c", 0, 0.7415, 0.25]], "relaxed_in": "r²SCAN", "before_relaxation": {"source": "a calculated one from the Alexandria database", "space_group": "Cmcm", "cell": {"a": 3.351, "b": 9.962, "c": 6.743}, "sites": [["Co", "8f", 0, 0.1313, 0.0511], ["Hf", "4c", 0, 0.4602, 0.25], ["Ge", "4c", 0, 0.7374, 0.25]]}}, "notes_on_the_results": {"notes": ["Another structure of this formula, one built by analogy with a form of Co₂TiGe, in space group Fm-3m, lies 9 meV per atom below the crystal. That structure has a formation energy of −0.433 eV per atom and 13.5 Å³ per atom, and is listed with 4 atoms in its primitive cell. On its own mesh of k-points, that structure's gap is zero in r²SCAN.", "The band gap is indirect, from Γ to a point near k = (0.38, 0.71, 0.03). The least direct gap lies at a point near k = (0.39, 1, 0). Here k is in the reciprocal axes of the conventional cell.", "Calculated moments can open a gap as narrow as this crystal's in one that is really a metal, as r²SCAN's do in TaSe₂, though a real gap may also be wider."]}, "run_times": {"relaxation_and_ground_state": ["The learned potential PET-OMat, first guess at the structure, which DFT may not use (8 atoms): 10 s on 4 vCPUs (AMD EPYC).", "r²SCAN single point, 7 runs (8 atoms): from 14 s (96 k-points, spin-polarised) to 80 s (400 k-points, spin-polarised, light settings) on 4 vCPUs (Intel Xeon), summing to 4.8 min.", "r²SCAN single point, 11 runs (spin-polarised): from 7 s (8 atoms, 400 k-points, light settings) to 69 s (16 atoms, 200 k-points, light settings) on 16 vCPUs, summing to 5.4 min.", "r²SCAN relaxation, 4 runs (spin-polarised): from 24 s (8 atoms, 144 k-points, 6 steps) to 55 s (16 atoms, 168 k-points, 6 steps) on 16 vCPUs (Intel Xeon), summing to 2.7 min.", "r²SCAN single point with band energies (8 atoms, 400 k-points, bands at 172 k-points, spin-polarised): 51 s on 16 vCPUs (Intel Xeon).", "r²SCAN single point with band energies, 2 runs (8 atoms, spin-polarised): 32 s (120 k-points, bands at 14 k-points) and 2.2 min (400 k-points, bands at 21 k-points) on 4 vCPUs (Intel Xeon).", "r²SCAN+SOC single point with band energies (8 atoms, 120 k-points, bands at 14 k-points): 72 s on 4 vCPUs (Intel Xeon).", "Together these used 3.0 vCPU-hours."]}}